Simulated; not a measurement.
{"formula": "Cu2AlBS4", "space_group": "I-4", "property": "point defect", "of": {"defect": "Mg on Cu's site", "site": ["Cu", "2c", 0, 0.5, 0.25]}, "method": {"name": "r²SCAN supercell at one k-point, searched from several starting structures in PBEsol, corrected for its size, and set against HSE06's band edges", "program": "VASP 6.6.1, with our DFT code for the band edges and the permittivity, and pydefect 0.10.1 for the correction", "known_error": "Twenty donors' levels were 0.15 eV from measured ones on average, but the seven deeper than 0.1 eV were 0.4 off and the worst 1.4; formation energies were 0.5 eV off for Schottky and Frenkel pairs, nearly all in halides, and a like calculation of neutral oxygen vacancies was 0.8 eV off."}, "notes": ["This Mg has its usual valence at a charge of +1, so at −1 the last electrons may be trapped on the host's atoms beside it, or lie in its own 3s shell. Only the nearest neighbours are listed, so longer bonds may be left out. HSE06 often makes so wide a gap too narrow, by a few tenths of an eV or, in the widest, by over 2 eV, so levels may lie further from one edge or both than is given, and one just inside the true gap may be missed. The edges' error also passes into the formation energies of charged states, and of those with a shallow or localised carrier.", "The remaining notes are on the crystal's structure and ground state.", "r²SCAN puts Cu's and Ag's filled d levels too high, so such a compound's gap is typically 0.6 to 1.1 eV too narrow, and can close."], "caution": "Some of these results are doubtful; see the notes after them.", "structure": {"cell": {"a": 5.122, "c": 9.85}, "sites": [["Cu", "2a", 0, 0, 0], ["Cu", "2c", 0, 0.5, 0.25], ["Al", "2b", 0, 0, 0.5], ["B", "2d", 0, 0.5, 0.75], ["S", "8g", 0.2192, 0.2794, 0.6362]], "relaxed_in": "r²SCAN", "starting_structure": "a calculated one, made by putting other elements into a structure from the Materials Project or the Crystallography Open Database and relaxing it with the learned potential PET-OMat"}, "values": {"host_band_gap_eV": 3.0, "stable_charges": [1, -1], "further_charges_may_be_stable": true, "transition_levels": [{"charges": "+1/-1", "above_valence_band_eV": 2.74, "below_conduction_band_eV": 0.26}], "formation_energy_with_fermi_level_at_valence_band_top_eV": {"+1": -0.05, "0": 2.73, "-1": 5.43}, "formation_energy_with_fermi_level_in_mid_gap_eV": 1.45, "growth_for_these_energies": {"favours_the_defect": "most", "chemical_potentials_from_elements_at_0_K_eV": {"Mg": -2.69, "Cu": -0.17}, "in_equilibrium_with": ["the phases into which the crystal would decompose, in its place", "solid CuBS₂ from the Materials Project", "solid BS from our own calculations", "solid MgS from the Materials Project"]}, "capture_of_a_carrier": {"charge_before": -1, "captures": "hole", "zero_phonon_line_eV": 2.7, "relaxation_energy_eV": 0.51, "mean_phonon_energy_meV": 33, "huang_rhys_factor": null, "classical_barrier_to_nonradiative_capture_eV": 2.38, "emission_peak_if_radiative_eV": 2.19, "emission_width_at_300_K_eV": 0.4}}, "ground_state": {"method": "r²SCAN", "program": "our DFT code", "energy_above_hull_meV_per_atom": 12, "magnetic_order": "none"}, "notes_on_the_results": {"notes": ["Charges from +1 to −1 were calculated, in a supercell of 48 atoms whose images lie 9.5 Å apart. There, at one mean-value k-point, away from Γ, VASP relaxed ten defect structures with PBEsol, and then, with r²SCAN, the best at each charge that the defect held. A relaxation stops, often at its first step in the second functional, once it is predicted to gain under 4 meV more in the first or 8 meV in the second, and that gain is counted. One that runs out of steps may have up to 50 meV left. The size correction (after Kumagai and Oba) uses a static permittivity of 8.5. Of two sites it is on the one that is lowest at a charge of +1, by 0.18 eV in PBEsol. Its other charges were started only there, and on another site its levels may differ.", "Aligned by the mean electrostatic potential, HSE06's valence-band top lies 0.76 eV below r²SCAN's, and its conduction-band bottom 0.08 eV above r²SCAN's, whose gap is 2.16 eV with the supercell's settings. Unless it is said below, a deep level stays put while those edges move, so its depth changes by that edge's shift.", "The level (+1/−1) takes more than one electron at once, but there the charge 0 lies 0.04 eV higher, so near that a negative U isn't shown.", "At a charge of +1, it has 4 S at 2.40 Å, where Cu had 4 S at 2.32 Å. At a charge of −1, it has 4 S at 2.36 to 2.53 Å and 1 Cu at 2.58 Å, where Cu had 4 S at 2.32 Å, and lies 0.3 Å off the site, and one Cu atom has moved 0.9 Å towards the defect's site.", "These energies put the crystal 12 meV per atom above its competing phases of other formulas, which is within the functional's error, so it is taken as level with them, which narrows the chemical potentials' range or fixes them.", "At a charge of −1 the defect can capture a hole from the valence-band top, which frees 2.70 eV. The atoms then move, by 9.3 amu^½ Å in mass-weighted distance, and give 0.51 eV to phonons, so the emission peaks at 2.19 eV. Of that relaxation, 0.05 eV is the correction for the cell's size, mostly for the ions' polarisation beyond it. The motion and its forces are only those within the cell. By the forces that set off that motion, the phonons' mean energy is 33 meV, and so the Huang–Rhys factor is 16. That makes the band 0.30 eV wide at half its height in the cold, and 0.40 eV at 300 K. The two states' parabolas cross 2.4 eV up, which is the classical barrier to capture without light. Any error in HSE06's gap passes into these energies. This capture is at the level (0/−1), 2.70 eV above the valence-band top and 0.31 eV below the conduction-band bottom. That isn't among the levels above, since the state at a charge of 0 misses being stable by 0.04 eV where it comes nearest. In that state, with one unpaired electron and 61% of the atoms' spin on one B, one Al, one S, one Cu and one Mg, it has 4 S at 2.38 to 2.54 Å, where Cu had 4 S at 2.32 Å. Stiff modes rule the phonons' mean energy, and far softer ones the atoms' motion, so that Huang–Rhys factor can't be trusted. In our tests in GaN, this method's emission peaks were 0.15 to 0.9 eV too low.", "With the Fermi level less than 0.05 eV above the valence-band top its energy is below zero, so it would form until it had pushed the Fermi level back."]}, "run_times": {"this_property": ["Our DFT code, r²SCAN single point (8 atoms, 75 k-points): 6 s on 4 vCPUs (AMD EPYC).", "Our DFT code, HSE06 single point with band energies (8 atoms, 75 k-points, bands at 4 k-points): 32 s on 16 vCPUs (AMD EPYC).", "Our DFT code, r²SCAN single point with band energies (8 atoms, 128 k-points, bands at 4 k-points): 6 s on 4 vCPUs (AMD EPYC).", "Our DFT code, r²SCAN DFPT Γ-point phonons, permittivity and Born charges with their ground state (8 atoms, 128 k-points, further k-points of its own for the field's response): 17 s on 16 vCPUs (AMD EPYC).", "pydefect, finite-size charge corrections, 10 runs: 2 to 3 s each on 4 vCPUs (AMD EPYC), summing to 23 s.", "Its runs, timed or not, include those on the perfect crystal, and any on an element, but not those behind its hull of competing phases."]}}